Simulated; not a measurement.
{"formula": "LiTaO3", "space_group": "R3c", "property": "point defect", "of": {"defect": "Mo on Li's site"}, "method": {"name": "r²SCAN supercell at one k-point, searched from several starting structures in PBEsol, corrected for its size, and set against HSE06's band edges, with the energies of the states that are stable or nearly so from a larger supercell of 190 atoms", "program": "VASP 6.6.1, with our DFT code for the band edges and the permittivity, and pydefect 0.10.1 for the correction", "known_error": "Twenty-nine levels of Ti to Cu, nearly all in tetrahedral semiconductors, were 0.2 eV from measured ones on average, but both in gaps of over 3.5 eV were 0.8 too high; formation energies were 0.5 eV off for Schottky and Frenkel pairs, nearly all in halides, and a like calculation of neutral oxygen vacancies was 0.8 eV off; those tests had no larger supercell and no 4d or 5d guest."}, "notes": ["Charges from +5 to −1 were calculated, in a supercell of 80 atoms whose images lie 10.3 Å apart. There, at one mean-value k-point, away from Γ, VASP relaxed 40 defect structures with PBEsol, and then, with r²SCAN, the best at each charge that the defect held. A relaxation stops, often at its first step in the second functional, once it is predicted to gain under 4 meV more in the first or 8 meV in the second, and that gain is counted. One that runs out of steps may have up to 50 meV left. The size correction (after Kumagai and Oba) uses a static permittivity of 33 to 39 by axis.", "The remaining notes are on the crystal's structure and ground state.", "In a wide-gap oxide of Ti, V, Nb, Ta, Mo or W, the gap in r²SCAN is typically 0 to 15% below the measured edge of absorption, by our tests.", "With spin–orbit coupling a gap in r²SCAN is usually too narrow, so it needn't be nearer the real one than the gap without."], "caution": "Some of these results are doubtful; see the notes after them.", "values": {"host_band_gap_eV": 5.38, "stable_charges": [5, 4, 3, 2, 1, -1], "further_charges_may_be_stable": true, "transition_levels": [{"charges": "+5/+4", "above_valence_band_eV": 2.54, "below_conduction_band_eV": 2.84}, {"charges": "+4/+3", "above_valence_band_eV": 2.8, "below_conduction_band_eV": 2.58}, {"charges": "+3/+2", "above_valence_band_eV": 3.13, "below_conduction_band_eV": 2.25}, {"charges": "+2/+1", "above_valence_band_eV": 4.2, "below_conduction_band_eV": 1.19}, {"charges": "+1/-1", "above_valence_band_eV": 4.41, "below_conduction_band_eV": 0.97}], "formation_energy_with_fermi_level_at_valence_band_top_eV": {"+5": -14.71, "+4": -12.16, "+3": -9.36, "+2": -6.23, "+1": -2.03, "0": 2.44, "-1": 6.79}, "formation_energy_with_fermi_level_in_mid_gap_eV": -1.39, "growth_for_these_energies": {"favours_the_defect": "most", "chemical_potentials_from_elements_at_0_K_eV": {"Mo": 0.0, "Li": -2.26}, "in_equilibrium_with": ["elemental Mo", "solid LiTa₃O₈ from the Materials Project", "solid LiMo₈O₁₀ from the Materials Project"]}, "unpaired_electrons": {"+5": 0, "+4": 1, "+3": 2, "+2": 3, "+1": 2, "-1": 0}, "capture_of_a_carrier": {"charge_before": 3, "captures": "hole", "zero_phonon_line_eV": 2.8, "relaxation_energy_eV": 1.1, "mean_phonon_energy_meV": 70, "huang_rhys_factor": 15.7, "classical_barrier_to_nonradiative_capture_eV": 0.66, "emission_peak_if_radiative_eV": 1.7, "emission_width_at_300_K_eV": 0.7}}, "structure": {"cell": {"a": 5.136, "c": 13.8}, "sites": [["Li", "6a", 0, 0, 0], ["Ta", "6a", 0, 0, 0.2168], ["O", "18b", 0.0471, 0.3437, 0.2856]], "relaxed_in": "r²SCAN", "starting_structure": "a measured one from the Crystallography Open Database"}, "ground_state": {"method": "r²SCAN", "program": "our DFT code", "energy_above_hull_meV_per_atom": 0, "magnetic_order": "none"}, "notes_on_the_results": {"notes": ["Aligned by the mean electrostatic potential, HSE06's valence-band top lies 0.73 eV below r²SCAN's, and its conduction-band bottom 0.31 eV above r²SCAN's, whose gap is 4.35 eV with the supercell's settings. These values leave out spin–orbit coupling, which narrows the ground state's gap by 0.13 eV. Unless it is said below, a deep level stays put while those edges move, so its depth changes by that edge's shift.", "With r²SCAN, VASP also relaxed the states that are stable or nearly so in a larger supercell, of 190 atoms whose images lie 13.7 Å apart, and corrected them likewise. That changed their energies by +0.11 eV at +5, +0.04 eV at +4, +0.01 eV at +3, −0.01 eV at +2, −0.01 eV at +1, +0.01 eV at 0 and 0.00 eV at −1. The results include those changes, while the structures, the relaxation that follows a capture and any other state's energy are the first cell's. Counting from the valence-band top, the first cell alone gave (+5/+4) at 2.62 eV; (+4/+3) at 2.82 eV; (+3/+2) at 3.15 eV; (+2/+1) at 4.20 eV; (+1/−1) at 4.40 eV.", "The level (+1/−1) takes more than one electron at once, but there the charge 0 lies 0.06 eV higher, so near that a negative U isn't shown.", "At a charge of +3, with two unpaired electrons and 88% of the atoms' spin on one Mo, it has 6 O at 1.94 to 2.11 Å, where Li had 6 O at 2.04 to 2.27 Å. At a charge of +2, with three unpaired electrons and 87% of the atoms' spin on one Mo, it has 6 O at 2.10 to 2.12 Å, where Li had 6 O at 2.04 to 2.27 Å. At a charge of +4, with one unpaired electron and 81% of the atoms' spin on one Mo, it has 6 O at 1.82 to 2.11 Å, where Li had 6 O at 2.04 to 2.27 Å. At a charge of +1, with two unpaired electrons and 85% of the atoms' spin on one Mo, it has 6 O at 2.14 Å, where Li had 6 O at 2.04 to 2.27 Å, and lies 0.4 Å off the site. At a charge of +5, it has 6 O at 1.82 to 2.06 Å, where Li had 6 O at 2.04 to 2.27 Å.", "At a charge of +3 the defect can capture a hole from the valence-band top, which frees 2.80 eV. The atoms then move, by 2.2 amu^½ Å in mass-weighted distance, and give 1.10 eV to phonons, so the emission peaks at 1.70 eV. Of that relaxation, 0.42 eV is the correction for the cell's size, mostly for the ions' polarisation beyond it. The motion and its forces are only those within the cell. By the forces that set off that motion, the phonons' mean energy is 70 meV, and so the Huang–Rhys factor is 16. That makes the band 0.65 eV wide at half its height in the cold, and 0.70 eV at 300 K. The two states' parabolas cross 0.66 eV up, which is the classical barrier to capture without light. Any error in HSE06's gap passes into these energies. Stiff modes rule the phonons' mean energy, so the Huang–Rhys factor is a lower bound. This isn't the light of a transition within Mo's own d or f shells, which wasn't calculated. The hole is taken from its band's edge, though by this method it first traps itself in this crystal, by 0.79 eV, which would lower the zero-phonon line by as much. In our tests in GaN, this method's emission peaks were 0.15 to 0.9 eV too low.", "Where Mo has a partly filled d or f shell, its levels are less sure, since r²SCAN misplaces such a shell. At a charge of +5 the correction for the cell's size is 2.3 eV. It takes the charge as a point, and hasn't been tested here at so high a charge, so what rests on that state is less sure than usual.", "O₂ is taken as no richer than at 1000 K and 1 bar, and all else is at 0 K. With the Fermi level less than 3.12 eV above the valence-band top its energy is below zero, so it would form until it had pushed the Fermi level back.", "The size correction reaches 2.3 eV in the first supercell, so the energy at a charge of +5 and +4 is less sure. Its structure at a charge of −1 isn't described here, and may differ by bonds that are broken or made. Each charge's spin was chosen at a k-point that splits degenerate levels, and in PBEsol unless another came close there, so a higher one may be the true one. Only the nearest neighbours are listed, so longer bonds may be left out. In such a compound of Ta, HSE06's gap may be too wide as well as too narrow, and the levels' depths err with it. The edges' error also passes into the formation energies of charged states, and of those with a shallow or localised carrier.", "The functionals r²SCAN, HSE06 and DD-RSH-CAM agree that this defect can turn positive (a donor level) or negative (an acceptor level), and that it is stable at a charge of +5, +4, +3, +2, +1 and −1. A level counts here however deep it is, and needn't dope the crystal. Further charges may be stable in r²SCAN and HSE06. Of the levels that can be compared, (+5/+4) differs most: r²SCAN, HSE06 and DD-RSH-CAM put it 47%, 43% and 41% of the way up their gaps, and differ by 6% of the gap. These results aren't independent: each hybrid starts from r²SCAN's structures and spins and tries no other charge, and r²SCAN takes HSE06's band edges.", "The remaining notes are on the crystal's structure and ground state.", "Learned potentials relaxed some other structures of this formula and put them higher, and DFT didn't calculate them, so one may still be lower."]}, "run_times": {"this_property": ["Our DFT code, r²SCAN single point (10 atoms, 108 k-points): 4 s on 4 vCPUs (Intel Xeon 6975P-C).", "Our DFT code, HSE06 single point with band energies (10 atoms, 4×4×4 k-mesh, bands at 3 k-points): 14 s on 16 vCPUs (Intel Xeon).", "Our DFT code, r²SCAN single point with band energies (10 atoms, 6×6×6 k-mesh, bands at 4 k-points): 6 s on 4 vCPUs (AMD EPYC 9R45).", "Our DFT code, r²SCAN DFPT Γ-point phonons, permittivity and Born charges with their ground state (10 atoms, 108 k-points, further k-points of its own for the field's response): 42 s on 4 vCPUs (Intel Xeon Platinum 8259CL).", "pydefect, finite-size charge corrections, 51 runs: 1 to 3 s each on 4 vCPUs (AMD EPYC), summing to 1.8 min.", "Its runs, timed or not, include those on the perfect crystal, and any on an element, but not those behind its hull of competing phases."]}}